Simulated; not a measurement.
{"material": "amorphous Sb₆₀Se₄₀", "family": "selector and phase-change alloys", "design": {"base": "Sb", "second": "Se", "second_percent": 40, "third": null, "third_percent": 0, "fourth": null, "fourth_percent": 0}, "nominal_atomic_percent": {"Sb": 60.0, "Se": 40.0}, "method": "One cell of this glass, which learned potentials quenched from the melt and DFT then relaxed. One cell's values scatter about the glass's. The melts were cooled under a load, which was chosen to bring six trial glasses near their measured densities. So fast a quench leaves more disorder than a real glass has, and the composition may really crystallise or unmix. VASP then calculated the cells in r²SCAN+rVV10 at one k-point, without spin. A cell counts as relaxed if no force is over 0.15 eV/Å. A learned potential proposes how the ions follow a strain or a field, and directions in which it slides are pinned. That can leave one cell's modulus a fifth too high. The moduli are Voigt's averages, an upper bound. Neighbours are counted within 0.4 Å of the sum of their covalent radii but not across four-membered rings, and their means are over the atoms. The mean bond length averages each kind of bond's median. The formation energy is from the elements' crystals and molecules, whose runs had their own cutoff and k-meshes, with no correction. The electrons' responses are plain r²SCAN's. The spectrum is of independent electrons on a finer mesh, with the empty bands raised by HSE06's shift. Tauc's line is fitted where α is 100,000 to 400,000 per cm. The index is at 1550 nm, from that spectrum alone. The index leaves out the defects' absorption, below the Tauc gap or under 0.25 eV in r²SCAN. A nearly gapless cell's index can be a fifth from the others'.", "check_against_measurements": {"summary": "Against measurements on chalcogenide films and glasses, this method's mean error, and its root-mean-square error in a change, were: density 3% low and 4% (32 cases, and 1 with no value); Young's modulus 14% low and 20% (32 cases); index 7% high and 11% (18 cases); dielectric constant κ 4% high and 24% (8 cases, and 2 with no value); Tauc gap 22% low and 29% (27 cases). Over amorphous materials of all sorts, they were 1% high and 2% for 50 bond lengths, and 1% high and 13% for 53 coordination numbers. Between like materials the Tauc gap did no better than predicting no change. There were too few cases to judge dielectric constant κ. No formation energy or thermal conductivity was compared.", "properties": {"density": {"bar": "met", "least_change_taken_as_resolved": "10%"}, "Young's modulus": {"bar": "missed, with an error in a change of 20%, against a bar of 13% and 44% for predicting no change", "least_change_taken_as_resolved": "22%"}, "refractive index": {"bar": "missed, with an error in a change of 11%, against a bar of 3.5% and 22% for predicting no change", "least_change_taken_as_resolved": "13%"}, "mean bond length": {"bar": "missed, with an error in a change of 2.7% among films, against a bar of 2% and 22% for predicting no change", "least_change_taken_as_resolved": "4%"}, "mean coordination number": {"bar": "missed, with an error in a change of 13% (15% among films), against a bar of 10% and 69% for predicting no change", "least_change_taken_as_resolved": "17%"}}, "failed": {"Tauc gap, between like materials": "an error in a change of 29%, against a bar of 9% and 24% for predicting no change"}}, "atoms_in_the_cell": {"Sb": 60, "Se": 40}, "density_g_per_cm3": 5.746, "youngs_modulus_gpa": 29.683, "mean_coordination": 2.76, "mean_bond_length_angstrom": 2.768, "formation_energy_ev_per_atom": -0.064, "bulk_modulus_gpa": 22.356, "shear_modulus_gpa": 11.607, "failures": [], "structure_from_the_learned_potential": {"cubic_cell_side_angstrom": 14.304, "positions_angstrom": {"Sb": [[3.645, 11.872, 0.903], [7.942, 2.949, 10.006], [11.884, 11.495, 11.895], [13.012, 1.169, 11.16], [5.46, 0.619, 9.301], [13.501, 4.1, 2.697], [2.918, 7.628, 9.472], [7.94, 0.227, 6.986], [2.394, 11.2, 3.811], [9.799, 10.899, 6.647], [9.597, 5.715, 6.523], [7.445, 2.474, 5.123], [9.818, 5.922, 1.245], [8.953, 0.8, 11.678], [11.114, 11.938, 1.503], [1.431, 10.892, 6.571], [2.711, 13.811, 9.608], [1.153, 13.779, 13.227], [13.514, 4.406, 12.747], [4.988, 2.63, 11.313], [6.754, 8.662, 7.683], [6.645, 13.73, 3.09], [4.541, 2.284, 4.77], [7.019, 4.512, 7.151], [1.454, 3.874, 10.294], [3.057, 7.608, 2.404], [0.233, 13.028, 2.808], [13.052, 4.342, 6.631], [3.016, 5.574, 6.554], [4.984, 1.495, 1.877], [8.439, 9.867, 11.262], [7.12, 8.755, 1.679], [9.109, 5.454, 10.902], [11.551, 7.743, 12.311], [10.325, 9.288, 4.229], [5.976, 6.856, 5.495], [5.842, 6.415, 0.047], [8.084, 4.712, 13.524], [8.321, 7.169, 3.794], [0.208, 7.822, 5.012], [1.298, 7.681, 13.148], [4.275, 13.407, 4.776], [4.681, 4.908, 3.23], [3.756, 11.162, 10.026], [9.951, 1.843, 8.28], [6.744, 13.275, 11.262], [4.08, 4.063, 8.958], [11.284, 1.696, 0.528], [3.79, 4.292, 0.498], [13.323, 14.141, 7.624], [10.788, 2.821, 5.513], [5.652, 12.322, 7.068], [2.614, 2.699, 6.865], [13.509, 9.303, 8.51], [5.224, 7.863, 11.917], [8.077, 1.891, 14.251], [1.838, 13.734, 6.871], [11.064, 13.931, 9.744], [1.31, 9.758, 10.635], [12.487, 0.552, 4.9]], "Se": [[1.639, 5.766, 4.276], [12.324, 6.072, 0.234], [7.14, 10.564, 5.753], [12.641, 11.33, 3.527], [13.827, 2.297, 0.79], [11.309, 5.246, 8.43], [0.149, 2.394, 4.499], [6.311, 10.093, 12.685], [10.401, 0.01, 2.326], [6.775, 6.583, 10.182], [13.918, 2.349, 8.514], [3.454, 8.868, 14.239], [6.977, 4.09, 2.391], [1.503, 5.531, 0.568], [12.274, 14.044, 13.377], [4.489, 9.106, 3.946], [9.088, 8.141, 0.029], [9.808, 13.329, 5.556], [9.264, 8.007, 7.798], [7.98, 11.751, 9.489], [9.46, 11.561, 12.928], [12.832, 9.629, 13.565], [11.343, 3.31, 11.835], [11.379, 9.521, 10.061], [8.986, 10.944, 2.707], [3.854, 10.206, 7.446], [12.714, 11.281, 6.994], [6.267, 12.134, 1.103], [13.497, 6.57, 11.067], [2.739, 6.016, 11.588], [10.931, 3.53, 2.898], [5.751, 0.977, 13.608], [0.564, 11.738, 0.509], [3.508, 12.694, 12.67], [2.457, 2.225, 12.085], [1.008, 6.371, 8.053], [2.843, 0.029, 1.617], [0.722, 8.925, 2.636], [12.324, 6.512, 4.758], [0.179, 12.918, 10.896]]}}, "structure_relaxed_by_dft": {"cubic_cell_side_angstrom": 14.461, "positions_angstrom": {"Sb": [[3.871, 12.172, 0.9], [8.064, 2.859, 10.094], [12.214, 11.301, 12.305], [13.076, 0.998, 11.189], [5.528, 0.651, 9.397], [13.73, 3.947, 2.795], [2.998, 7.668, 9.69], [8.092, 0.27, 6.992], [2.023, 11.264, 3.852], [9.898, 11.16, 6.734], [10.013, 5.987, 6.624], [7.414, 2.525, 5.151], [9.709, 5.876, 1.255], [9.094, 0.753, 11.822], [11.027, 12.229, 1.459], [1.554, 10.983, 6.704], [2.809, 13.884, 9.608], [1.135, 13.843, 13.343], [13.9, 4.385, 12.444], [5.024, 2.779, 11.327], [6.908, 8.754, 7.734], [6.866, 14.193, 2.864], [4.547, 2.01, 4.834], [7.135, 4.705, 7.076], [1.308, 3.862, 10.157], [3.138, 7.787, 2.531], [0.053, 13.181, 2.727], [13.268, 4.264, 6.777], [3.073, 5.619, 6.516], [5.018, 1.679, 1.782], [8.497, 9.906, 11.368], [7.17, 9.003, 1.829], [9.117, 5.347, 11.162], [11.592, 7.569, 12.758], [10.36, 9.54, 4.299], [6.015, 7.076, 5.467], [5.883, 6.43, 0.194], [7.968, 4.572, 13.712], [8.421, 7.35, 3.885], [14.411, 7.985, 5.267], [1.371, 7.743, 13.298], [4.562, 13.508, 4.701], [4.448, 5.049, 3.285], [3.845, 11.189, 10.028], [10.158, 1.749, 8.425], [6.787, 13.467, 11.431], [4.775, 4.399, 8.768], [11.522, 1.822, 0.42], [3.667, 4.467, 0.498], [13.547, 14.079, 7.758], [10.949, 2.795, 5.655], [5.813, 12.609, 7.119], [2.942, 2.809, 7.172], [13.723, 9.555, 8.673], [5.274, 7.869, 12.199], [7.963, 1.708, 14.361], [2.081, 13.822, 6.817], [11.171, 13.9, 9.717], [1.353, 9.929, 10.782], [12.67, 0.523, 5.07]], "Se": [[1.409, 6.012, 4.424], [12.125, 5.776, 0.174], [7.299, 10.728, 5.883], [12.596, 11.48, 3.38], [14.06, 2.153, 0.927], [11.597, 5.436, 8.544], [0.187, 2.357, 4.732], [6.414, 10.124, 12.885], [10.575, 0.198, 2.271], [6.872, 6.626, 10.393], [13.924, 2.375, 8.632], [3.49, 8.896, 14.407], [6.876, 4.447, 2.716], [1.424, 5.826, 0.722], [12.343, 14.234, 13.47], [4.773, 9.346, 3.819], [9.069, 8.143, 0.114], [9.86, 13.473, 5.447], [9.45, 8.185, 7.943], [7.85, 11.767, 9.642], [9.652, 11.539, 12.999], [12.925, 9.396, 14.034], [11.639, 3.242, 11.793], [11.639, 9.701, 10.288], [8.926, 11.149, 2.772], [4.002, 10.255, 7.524], [12.924, 11.469, 6.994], [6.485, 12.621, 0.849], [13.538, 6.675, 11.232], [2.719, 5.977, 11.721], [11.154, 3.574, 3.033], [5.555, 1.063, 13.553], [0.585, 11.827, 0.516], [3.474, 12.706, 12.824], [2.463, 2.172, 11.82], [1.18, 6.547, 8.113], [2.898, 0.061, 1.66], [0.579, 9.203, 2.966], [12.209, 6.647, 4.817], [0.196, 12.913, 11.044]]}}, "run_times": ["melt and quench on a learned NEP in LAMMPS, and an anneal on PET-MAD-S 1.6, 6 runs (100 atoms): 689 to 1,002 s each on 4 vCPUs (AMD EPYC, Intel Xeon).", "r²SCAN+rVV10 relaxation in VASP, 6 runs (100 atoms): 421 to 1,961 s each on 16 vCPUs (AMD EPYC, Intel Xeon).", "r²SCAN response to a field in VASP, 4 runs (100 atoms): 2,360 to 11,387 s each on 16 vCPUs (AMD EPYC, Intel Xeon).", "r²SCAN+rVV10 force constants in VASP (100 atoms): 504 s on 16 vCPUs (AMD EPYC).", "r²SCAN+rVV10 elastic constants in VASP, 6 runs (100 atoms): 745 to 1,575 s each on 16 vCPUs (AMD EPYC, Intel Xeon).", "HSE06 levels in VASP, 4 runs (100 atoms): 220 to 259 s each on 16 vCPUs (AMD EPYC).", "r²SCAN optical spectrum in VASP, 4 runs (100 atoms): 421 to 809 s each on 16 vCPUs (AMD EPYC)."]}